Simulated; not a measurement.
{"formula": "PdInTeO6", "space_group": "P4_2nm", "property": "a calculation that gave no result", "of": {"calculation": "the electrons' response", "settings": {"functional": "hse06"}}, "method": {"name": "the electrons' response in HSE06, for the crystal as relaxed in r²SCAN", "program": "dft"}, "notes": ["The remaining notes are on the crystal's structure and ground state.", "Without a U, r²SCAN can turn an insulating oxide or halide with moments into a metal.", "r²SCAN can give a metal moments that are too large, or that the real one lacks, and can choose the wrong order."], "caution": "The crystal's structure or ground state is in some doubt; see the notes after the results.", "structure": {"cell": {"a": 4.741, "c": 9.567}, "sites": [["Pd", "2a", 0, 0, 0], ["In", "2a", 0, 0, 0.331], ["Te", "2a", 0, 0, 0.6648], ["O", "4c", 0.1842, 0.1842, 0.8212], ["O", "4c", 0.1908, 0.1908, 0.5113], ["O", "4c", 0.2097, 0.2097, 0.1639]], "relaxed_in": "r²SCAN", "starting_structure": "a calculated one from the Alexandria database"}, "ground_state": {"method": "r²SCAN", "program": "dft", "energy_above_hull_meV_per_atom": 66, "magnetic_order": "ferromagnetic", "kind_of_order_is_decided_in_this_method": false}, "notes_on_the_results": {"notes": ["The electrons, or their response, did not reach self-consistency.", "The remaining notes are on the crystal's structure and ground state.", "The magnetic order is undecided, since the lowest states are too close to rank with confidence."]}, "run_times": {"this_calculation": ["HSE06 single point (18 atoms, 75 k-points, spin-polarised): 68 s on 16 vCPUs (Intel Xeon).", "HSE06 DFPT permittivity and Born charges with their ground state, stopped by an error, 2 runs (18 atoms, 75 k-points, spin-polarised): 5.6 to 5.8 min each on 32 vCPUs (Intel Xeon).", "Together these used 6.4 vCPU-hours."]}}